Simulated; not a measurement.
{"formula": "BaNb(BO3)2", "space_group": "R-3", "property": "magnetic ground state among collinear orders", "method": {"name": "r²SCAN", "program": "dft", "known_error": "On insulators without a U in our tests, it told rightly whether a magnet has a net moment or is an antiferromagnet in 124 of 135, missed measured ordered moments by 0.4 μB on average, and gave an order to 9 of 22 that really have none. Its competing phases and elements may have used one too. Put on one zero, their energies agreed within 0.13 meV per atom in nine of ten, but about one magnetic run in fifty ended in another state."}, "notes": ["The moments are spins alone, and a site's is that within a sphere whose radius is about 0.4 of its atom's shortest bond. That holds only a third to three quarters of a 4d or 5d ion's spin.", "The nearest spins form triangles, whose three spins can't all be opposed. So a non-collinear order, which this search leaves out, may be lower."], "caution": "Some of these results are doubtful; see the notes after them.", "structure": {"cell": {"a": 5.197, "c": 16.386}, "sites": [["Ba", "3a", 0, 0, 0], ["Nb", "3b", 0, 0, 0.5], ["B", "6c", 0, 0, 0.2362], ["O", "18f", 0.0333, 0.4733, 0.9053]], "relaxed_in": "r²SCAN", "starting_structure": "a calculated one from the Alexandria database"}, "values": {"magnetic_order": "antiferromagnetic", "kind_of_order_is_decided_in_this_method": false, "net_moment_μB_per_formula_unit": 0.0, "site_moments_μB": {"Nb": [0.49, -0.49]}, "list_of_orders": [{"order": "spins opposed in 2/3 of the Nb–Nb pairs at 5.19 Å and half at 6.24 Å", "energy_meV_per_magnetic_atom": -0.4}, {"order": "spins opposed in 2/3 of the Nb–Nb pairs at 5.19 Å and 1/3 at 6.24 Å", "energy_meV_per_magnetic_atom": -0.4}, {"order": "the ground state's order (spins opposed in 2/3 of the Nb–Nb pairs at 5.19 Å and 2/3 at 6.24 Å)", "energy_meV_per_magnetic_atom": -0.3}, {"order": "parallel spins", "energy_meV_per_magnetic_atom": 0}]}, "ground_state": {"method": "r²SCAN", "program": "dft", "energy_above_hull_meV_per_atom": 52}, "notes_on_the_results": {"notes": ["By their coarse meshes of k-points, the list's energies can be several meV off.", "The lowest orders that were compared lie within 1 meV per magnetic atom of each other, so in this method the crystal would order only below about 10 K, if at all, unless other pairs of spins couple more strongly.", "The magnetic order is undecided, since the lowest states are too close to rank with confidence. One of them has a net moment of 1.0 μB per formula unit, and the values are for another. Spins are opposed in 2/3 of the Nb–Nb pairs at 5.20 Å and in 2/3 at 6.23 Å. The spins form alternating (012) layers, 3.9 Å apart.", "This is the lowest state found from six collinear starts. The list's distances and energies, per Nb, are from rougher runs with fewer k-points, on the structure relaxed from parallel spins. With the two compared states relaxed and with the full k-points, this state lies 0.9 meV per Nb below parallel spins. The order that is lowest in the list has no final run to set against this one, so the pattern of the opposed spins is in doubt. The gap depends on the order: in r²SCAN and on the same k-points, another state, with a net moment of 1.0 μB per formula unit, has a gap that is 0.07 eV narrower. In the rougher runs, an opposed order at −0.4 meV per Nb has a gap in r²SCAN that is 0.14 eV wider than parallel spins'. The list leaves out further states, from +0.4 up.", "Without a U, the gap in r²SCAN of a compound with moments on an open d shell can be several times too narrow."]}}